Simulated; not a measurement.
{"material": "amorphous Si₅₆Al₃₉Ti₅ oxide", "family": "silicate, aluminate and oxynitride glasses", "design": {"Al": 39, "Mg": 0, "Sr": 0, "La": 0, "Y": 0, "Sc": 0, "Ta": 0, "Ti": 5, "nitrogen": 0}, "nominal_atomic_percent": {"Si": 19.96, "Al": 13.9, "Ti": 1.78, "O": 64.35}, "method": "A learned potential (a NEP fitted to r²SCAN) cooled 16 melts of about 401 atoms from 3740 K at 7 K/ps in LAMMPS. Anions were kept from pairing in the melts, and any percentage of N in the name is of the anions. The densities and neighbours are the potential's, at 300 K, over the 16 that stayed amorphous. The mean coordination counts the anions around a cation, which lie within 2.4 Å of Al, 2.1 Å of Si and 2.55 Å of Ti. The neighbours are counted in the same way. The rest are means over small cells, which the potential quenched faster. r²SCAN in the DFT code relaxed the atoms without spin, in a cell whose volume the potential had set, and HSE06 was run on the result. A gap lies between a cell's highest filled and lowest empty levels at Γ, so tail and defect states count. The formation energy is from the elements' crystals and O₂ and N₂ molecules, with no correction. The quench is many orders of magnitude faster than any real melt's, and the glass has no hydrogen or pores, so a deposited film may be denser or lighter. This composition may crystallise or unmix when it is really melted.", "check_against_measurements": {"summary": "This method's density was compared with 56 measurements on bulk silicate, aluminate and oxynitride glasses, of which 23 were new after the potential's last refit. It was 4% low on average and 11% low at worst, in the only glass with Ta, and a change between two glasses was off by 3.7% (root mean square). Only one glass had Ti, and every one with nitrogen also had Mg, Sr, Sc, Y or La. The number density is the same quantity over the known mean mass, so it has the same errors. No deposited film was compared, and nor was any gap, formation energy or coordination number.", "properties": {"density": {"bar": "met", "least_change_taken_as_resolved": "8%"}, "number density": {"bar": "met", "least_change_taken_as_resolved": "8%"}}}, "density_g_per_cm3": {"mean": 2.434, "standard_error": 0.012}, "atoms_per_nm3": {"mean": 71.474, "standard_error": 0.356}, "mean_coordination": {"mean": 4.113, "standard_error": 0.005}, "formation_energy_ev_per_atom": {"mean": -2.98, "standard_error": 0.008}, "r2scan_gap_ev": {"mean": 3.547, "standard_error": 0.245}, "hse06_gap_ev": {"mean": 4.879, "standard_error": 0.224}, "each_glass_density_g_per_cm3": [2.558, 2.407, 2.493, 2.416, 2.38, 2.428, 2.459, 2.416, 2.449, 2.464, 2.38, 2.461, 2.447, 2.414, 2.408, 2.361], "neighbours": {"Al": {"O": {"number": 4.205, "distance_angstrom": 1.801}}, "Si": {"O": {"number": 4.003, "distance_angstrom": 1.629}}, "Ti": {"O": {"number": 4.632, "distance_angstrom": 1.918}}}, "small_cells": {"asked": 6, "relaxed": 6, "with_hse06": 6, "whose_relaxation_ended_early": 0, "with_crystalline_order": 0}, "run_times": ["a learned potential's quench at 7 K/ps in LAMMPS, 4 melts to a run, 4 runs (401 atoms): 3,787 to 5,021 s each on 4 vCPUs (AMD EPYC).", "a learned potential's quench of 6 small cells in LAMMPS (81 atoms): 266 s on 4 vCPUs (AMD EPYC).", "r²SCAN relaxation, 6 runs (79 to 81 atoms): 35 to 63 s each on 16 vCPUs (Intel Xeon).", "r²SCAN single point, 6 runs (79 to 81 atoms): 6 to 15 s each on 16 vCPUs (Intel Xeon).", "HSE06 single point, 6 runs (79 to 81 atoms): 21 to 41 s each on 16 vCPUs (Intel Xeon)."]}